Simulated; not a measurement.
{"formula": "KRaAs", "space_group": "Pnma", "property": "electric field gradients and quadrupole couplings", "method": {"name": "r²SCAN+rVV10", "program": "dft", "known_error": "In our tests on 74 crystals, 83 quadrupole couplings of various elements lay typically 10% from the measured ones, and within 25% four times in five, though small ones can be far off."}, "notes": ["The gradients are for atoms at rest. Vzz is the tensor's principal value of largest size. A coupling is the size of eQVzz/h, for the isotope's tabulated quadrupole moment Q (Stone, IAEA, INDC(NDS)-0833, 2021).", "We haven't compared a gradient at Ra with measurement, so the known error doesn't cover it.", "The values leave out spin–orbit coupling.", "The remaining notes are on the crystal's structure and ground state.", "Nearly all the compounds of Ra from which the hull is built are copies of like elements' compounds, so a missing competing phase is likelier than usual."], "caution": "The crystal's structure or ground state is in some doubt; see the notes after the results.", "structure": {"cell": {"a": 11.225, "b": 5.615, "c": 7.965}, "sites": [["K", "4c", 0.1053, 0.25, 0.0153], ["Ra", "4c", 0.1398, 0.25, 0.5132], ["As", "4c", 0.3751, 0.25, 0.7734]], "relaxed_in": "r²SCAN+rVV10", "starting_structure": "a guess, made by putting other elements into another crystal's structure, with its cell estimated from like compounds, by learned potentials and a fit to DFT's volumes"}, "values": {"sites": {"K": {"Vzz_1e21_V_per_m2": -0.72, "asymmetry": 0.7, "isotope": "39K", "quadrupole_coupling_size_MHz": 1.05, "highest_NQR_line_MHz": 0.564}, "Ra": {"Vzz_1e21_V_per_m2": 6.63, "asymmetry": 0.39}, "As": {"Vzz_1e21_V_per_m2": 3.09, "asymmetry": 0.75, "Vzz_axis": "towards a neighbouring K", "isotope": "75As", "quadrupole_coupling_size_MHz": 23.3, "highest_NQR_line_MHz": 12.7}}}, "ground_state": {"method": "r²SCAN+rVV10", "program": "dft", "energy_above_hull_meV_per_atom": 0, "magnetic_order": "none"}, "notes_on_the_results": {"notes": ["By Löwdin's projections, As's p orbital along the axis of Vzz holds 1.44 electrons, and the two across it 1.42 each on average. These counts move charge from anions to cations, so they compare only between sites with like neighbours, and to about 0.03 electron. In our tests an imbalance of under 0.2 electron followed the gradient poorly.", "The remaining notes are on the crystal's structure and ground state.", "At its size, the gap in r²SCAN+rVV10 is typically 20 to 40% too narrow, by our tests, and can be under half the real one."]}, "run_times": {"this_property": ["r²SCAN+rVV10 single point with electric field gradients (12 atoms, 90 k-points): 42 s on 4 vCPUs (Intel Xeon).", "r²SCAN+rVV10 single point (12 atoms, 90 k-points): 1.7 min on 4 vCPUs (Intel Xeon).", "Together these used 9.7 vCPU-minutes."]}}